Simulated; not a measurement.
{"formula": "La8IrPt3Te4", "space_group": "R-3m", "property": "optical response and colour of a metal", "method": {"name": "r²SCAN+rVV10", "program": "dft", "known_error": "In our tests on 21 metals, its reflectance near 633 nm missed the measured one by 4 percentage points in the median, but by 19 to 28 in copper, TiN and AuAl₂, and in an earlier test by 38 in VN."}, "notes": ["The spectrum is that of independent particles, without local fields or spin–orbit coupling. The free electrons' damping isn't calculated, but taken as 0.1 eV. The transitions between bands are smeared by 0.1 eV, and their lifetimes, which would smooth peaks and dips, are left out.", "A reflectance is a flat surface's at normal incidence, and the colour is that of its mirror reflection in daylight. They and ε are means over polarisations. The film is free-standing and has that mean ε, and the sunlight is AM1.5G. The sphere is far smaller than the wavelength, and a value for a range is a mean over photon energy. The dip is the lowest clear local minimum from 390 to 750 nm, and its place is only rough.", "r²SCAN+rVV10 misplaces the f levels of La, so the transitions from or to them are unreliable.", "The lowest plasmon is taken as the first energy at which ε₁ rises through zero with an ε₂ under 2, or under 5 if that zero is sharp. The strongest peak of energy loss can lie far higher. Over 8 eV ε₁ often grazes zero, so the plasmon can be many eV wide, and another zero could have counted. Its energy hasn't been tested against measurement."], "values": {"unscreened_plasma_energy_of_free_electrons_eV": 2.6, "least_unscreened_plasma_energy_over_polarisations_eV": 2.18, "polarisation_of_plasmon_and_onset": "across c", "lowest_plasmon_eV": 12.98, "interband_onset_eV": null, "reflectance_percent": {"450 nm": 37, "550 nm": 28, "633 nm": 21, "650 nm": 21}, "permittivity_at_633_nm": {"ε1": 4.8, "ε2": 3.7}, "dip_in_reflectance": {"wavelength_nm": 660, "reflectance_percent": 21}, "interband_ε2": {"0.5 eV": 33, "0.75 eV": 17, "1 eV": 15, "1.25 eV": 11, "1.5 eV": 8.4, "2 eV": 3.4, "3 eV": 13, "5 eV": 8.6}, "colour_CIELAB": {"L*": 59, "a*": -3, "b*": -14, "C*": 14}, "sunlight_absorbed_by_an_opaque_piece_percent": 60, "daylight_through_a_10_nm_film_percent": 59, "width_of_hyperbolic_range_eV": 0.0, "absorption_of_a_small_sphere_in_water_um2_per_um3": {"400 to 700 nm": 8.1, "700 to 1350 nm": 13}, "mean_interband_ε2_from_800_to_2500_nm": 15}, "structure": {"cell": {"a": 8.571, "c": 23.062}, "sites": [["La", "6c", 0, 0, 0.262], ["La", "18h", 0.1632, 0.8368, 0.0709], ["Ir", "3a", 0, 0, 0], ["Pt", "9e", 0.5, 0, 0], ["Te", "3b", 0, 0, 0.5], ["Te", "9d", 0.5, 0, 0.5]], "relaxed_in": "r²SCAN+rVV10", "starting_structure": "a calculated one from the Alexandria database"}, "ground_state": {"method": "r²SCAN+rVV10", "program": "dft", "energy_above_hull_meV_per_atom": 37, "magnetic_order": "none"}, "notes_on_the_results": {"notes": ["The free electrons' plasma energy is 2.60 eV (2.8 across c and 2.2 along c). The plasmon is given for light polarised across c, where the crystal conducts best. That polarisation's ε₁ first rises through zero at 1.66 eV, but with an ε₂ of 4.8 that is too damped to count as a plasmon. With such a loss a zero counts only if its width is under a fifth of its energy, and this one's width is 0.64 eV. The lowest zero that is sharp, or has little loss, is the plasmon at 12.98 eV.", "Up to 8 eV, the mean ε₂ of the transitions between bands has local peaks of 16 at 3.4 eV and 9.3 at 5.8 eV. For light polarised across c, the ε₂ of the transitions between bands is already over 1 at 0.3 eV, the lowest energy that is looked at, so no onset is given. A clear window, in which it stays under 1 just above the plasmon, is looked for only where the plasmon lies under 5 eV.", "At 633 nm, depending on the polarisation, it reflects 18% across c and 28% along c, a contrast of 10 points.", "Between 0.5 and 5 eV, a small sphere of it in water absorbs with its most prominent peak at 1.63 eV, where its cross-section for each volume is 20 μm² per μm³ and ε is −0.49 + 5.3i for the polarisation that absorbs most. By 5 eV that cross-section has risen further, to 56. The sphere's plasmon needs ε₁ near −3.5 and a small ε₂.", "From 3.59 eV to 4.18 eV, ε₁ is negative for one polarisation and positive for another, and that is the widest of several such stretches. But to count as hyperbolic it has to be larger in size than ε₂ in both, and no such range is 0.05 eV wide. Within that stretch it comes nearest at 3.88 eV, where ε is −1.8 + 11i across c and 5.1 + 12i along c."]}, "run_times": {"this_property": ["r²SCAN+rVV10 single point with independent-particle optics (16 atoms, 5×5×5 k-mesh, 360 bands, k·p interpolation between the k-points): 2.2 min on 16 vCPUs (Intel Xeon)."]}}